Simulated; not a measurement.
{"formula": "Mn6NiPt", "space_group": "P4/mmm", "property": "magnetic moments under pressure", "method": {"name": "r²SCAN, from cells of slightly less and more volume with the shape and atoms relaxed, at 0 K", "program": "dft", "known_error": "In our tests of r²SCAN on three strongly magnetic metals, the net moment's fall with pressure was within 12% of the measured one in two of them, but three times too small in YFe₂, and in 29 crystals whose d ln m/d ln V was 1 or more, another meta-GGA found no magnetic order in half, and typically differed by a factor of two in the rest."}, "notes": ["r²SCAN can give V, Cr or Mn moments that are too large, or that the real metal lacks, and may then make it far too soft. In one test, on ten metals in which a third or more of the atoms were of those elements and had at least 1 μB, three bulk moduli were 24 to 43% below the measured ones, and the rest within 18%.", "The values leave out spin–orbit coupling.", "The remaining notes are on the crystal's structure and ground state.", "r²SCAN can give a metal moments that are too large, or that the real one lacks, and can choose the wrong order.", "r²SCAN's large moments on Mn made several metals' volumes over 5% too large in our tests."], "caution": "The crystal's structure or ground state is in some doubt; see the notes after the results.", "values": {"log_moment_slope_with_log_volume": 0.62, "hydrostatic_bulk_modulus_GPa": 118}, "structure": {"cell": {"a": 3.754, "c": 7.824}, "sites": [["Mn", "1a", 0, 0, 0], ["Mn", "1b", 0, 0, 0.5], ["Mn", "4i", 0, 0.5, 0.243], ["Ni", "1c", 0.5, 0.5, 0], ["Pt", "1d", 0.5, 0.5, 0.5]], "relaxed_in": "r²SCAN", "starting_structure": "a calculated one from the Alexandria database"}, "ground_state": {"method": "r²SCAN", "program": "dft", "energy_above_hull_meV_per_atom": 17, "magnetic_order": "ferrimagnetic"}, "notes_on_the_results": {"notes": ["With 2% less and more volume (steps of 0.02 in ln V), and the shape and atoms relaxed, in the same magnetic order, the pressure changes by +2.48 and −2.25 GPa, which is a bulk modulus of 118 GPa. Each 1% of volume changes a by 0.31% and c by 0.38%.", "The integral of the spin density's size, which is 3.02 μB per atom, changes by −1.25% when squeezed and by +1.22% when stretched, so d ln m/d ln V is 0.62. The net moment changes by −0.053 and +0.061 μB per formula unit.", "The remaining notes are on the crystal's structure and ground state.", "A non-collinear magnetic order, of which none was calculated, is likely to be lower."]}, "run_times": {"this_property": ["r²SCAN relaxation in a fixed cell, 7 runs (8 atoms, 784 k-points, spin-polarised): from 17 s (1 step) to 28 s (4 steps) on 16 vCPUs (AMD EPYC), summing to 2.4 min."]}}